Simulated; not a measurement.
{"formula": "SrTeO3", "space_group": "P2_1/c", "property": "band gap", "method": {"name": "HSE06, without phonons or spin–orbit coupling, but for the values that name the coupling", "program": "dft"}, "notes": ["HSE06's band edges were sought on its k-mesh, at points where the ground state's bands lie at or near their edges, and where its own levels pointed to a narrower gap. So a place that symmetry doesn't fix is usually taken from those bands, and is only rough.", "The change that spin–orbit coupling makes to the gap is from HSE06 made self-consistent with it.", "Coordinates of k are in the reciprocal axes of the conventional cell."], "structure": {"cell": {"a": 6.796, "b": 7.238, "c": 8.716, "beta": 126.73}, "sites": [["Sr", "4e", 0.139, 0.1286, 0.3695], ["Te", "4e", 0.372, 0.6689, 0.6048], ["O", "4e", 0.0881, 0.6839, 0.9799], ["O", "4e", 0.2221, 0.0297, 0.9368], ["O", "4e", 0.394, 0.5899, 0.8189]], "relaxed_in": "r²SCAN", "starting_structure": "a calculated one from the Materials Project"}, "values": {"band_gap_eV": 4.99, "gap_type": "indirect", "valence_top_at": "zone-boundary point k = (0.5, 0.5, −0.5)", "conduction_bottom_at": "Γ", "least_direct_gap_eV": 5.11, "least_direct_gap_at": "near k = (0, 0.21, 0)", "band_gap_with_spin_orbit_eV": 4.97, "least_direct_gap_with_spin_orbit_eV": 5.09}, "ground_state": {"method": "r²SCAN", "program": "dft", "energy_above_hull_meV_per_atom": 0, "band_gap_eV": 4.13, "band_gap_with_spin_orbit_eV": 4.11, "magnetic_order": "none"}, "notes_on_the_results": {"on_the_method": {"known_error": "In our tests on crystals other than halides to which it gave 4 to 6 eV, HSE06 missed 14 measured band gaps by 0.4 eV on average, nearly always too narrow, and 28 edges of absorption by as much, either way."}}, "run_times": {"this_property": ["HSE06 single point with band energies, 2 runs (20 atoms): 20 s (20 k-points, bands at 4 k-points) and 21 s (12 k-points, bands at 2 k-points) on 16 vCPUs (AMD EPYC).", "HSE06+SOC single point with band energies (20 atoms, 12 k-points, bands at 2 k-points): 67 s on 32 vCPUs (AMD EPYC).", "Together these used 47 vCPU-minutes."]}}